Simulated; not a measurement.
{"formula": "In2Ga3Bi2", "space_group": "C2/m", "property": "Bader charges", "method": {"name": "r²SCAN+rVV10, with Bader's analysis of the density", "program": "our DFT code", "known_error": "In our tests on over 100 crystals, our DFT code's and VASP's mean charges of an element differed by 0.01 e in the median, and by about 0.3 e at most, in perchlorates, where our DFT code's match a calculation with all the electrons."}, "notes": ["A Bader charge is not an oxidation state: in a salt it's usually smaller, and in an alloy it also counts how the atoms share the space.", "Our own script averages the atoms' charges, and gives any maximum of the density on a bond between two like atoms of a non-metal or metalloid to those atoms.", "Electrons between the atoms, as in an electride, count as an atom's unless the density has a maximum there.", "The values leave out spin–orbit coupling."], "structure": {"cell": {"a": 12.388, "b": 4.149, "c": 6.891, "beta": 100.58}, "sites": [["In", "4i", 0.1448, 0, 0.6717], ["Ga", "2a", 0, 0, 0], ["Ga", "4i", 0.2143, 0, 0.1089], ["Bi", "4i", 0.4146, 0, 0.6865]], "relaxed_in": "r²SCAN+rVV10", "starting_structure": "a calculated one from the Alexandria database"}, "values": {"mean_charges_e": {"In": 0.24, "Ga": -0.06, "Bi": -0.15}, "mean_basin_volumes_Å3": {"In": 24.8, "Ga": 20.5, "Bi": 31.5}}, "ground_state": {"method": "r²SCAN+rVV10", "program": "our DFT code", "energy_above_hull_meV_per_atom": 116, "magnetic_order": "none"}, "run_times": {"this_property": ["Our DFT code, r²SCAN+rVV10 single point with Bader charges (7 atoms, 560 k-points): 14 s on 16 vCPUs (AMD EPYC)."]}}